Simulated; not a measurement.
{"material": "amorphous SiO₂/largely crystalline HfO₂ with an oxide layer of Ca", "family": "dipole layers between amorphous silica and largely crystalline hafnia", "design": {"dopant": "Ca", "codopant": null, "share": 50}, "added_cations_1e14_per_cm2": {"Ca": 7.26}, "method": "Learned potentials made this structure. NEP89 quenched the two films, and PET-MAD relaxed them, and then, with every mass set to 25 u, melted the middle of the stack at 5000 K, held it at 3200 K for 4.5 ps, cooled it to 1400 K in 9 ps and then to 100 K, and relaxed it. r²SCAN at 500 eV (PAW, Γ point, dipole correction) then relaxed it for up to 12 steps, towards 0.12 eV/Å. Atoms tagged 0 stayed where the potentials put them, and those tagged 2 moved as one body. The undoped stacks' and crystalline oxides' values were calculated beforehand in the DFT code, with the same PAW files. A threshold shift is the vacuum step of a blank, which is the same stack with a layer of HfO₂, less this stack's.", "check_against_measurements": "This method missed its check: for six elements, differences between mean shifts were 0.32 V off, where 0.25 was allowed and predicting no change gives 0.44. That supports a large change's direction, and not its size. The other quantities are unchecked. No measured shift was compared for Ca.", "limits": "There is no silicon channel, gate metal or fixed charge, and the layer was put at the interface by hand. The potentials have no explicit long-range electrostatics. PET-MAD's energies favour large dipoles more than r²SCAN's do, so it probably exaggerates differences between layers. The slab's free faces can set its gap. The melt's height is fixed by an assumed volume for each oxide, which the added thickness mostly repeats.", "note": "This is one small glass. Its step scatters from glass to glass by 0.6 to 1.2 V, depending on the layer, so only the mean of many is a prediction. A state's shares are as the DFT code divides it among the atoms, and another division would give other shares.", "zero_of_the_shifts": "The blank only adds HfO₂ to HfO₂, which should shift nothing, yet its vacuum step lies 0.26 ± 0.05 V from that of the stack with no layer, for an unknown cause. So the zero of these shifts is unsure by about that much, and those from the blank were mostly more negative than the measured ones.", "threshold_shift_of_all_cells_V": {"mean": -0.842, "standard_error": 0.079, "cells": 128, "mean_from_the_stack_with_no_layer": -0.578}, "r2SCAN": {"vacuum_step_hafnia_less_silica_eV": 0.318, "slab_gap_eV": 3.782, "highest_filled_state_shares": {"O": 0.94, "Si": 0.0, "Hf": 0.04, "Ca": 0.01}, "lowest_empty_state_shares": {"O": 0.7, "Si": 0.2, "Hf": 0.03, "Ca": 0.07}, "threshold_shift_V": -1.713, "largest_force_left_eV_per_angstrom": 0.102, "dopants": {"Ca": {"effective_coordination_number": 4.93, "oxygen_bond_angstrom": 2.34, "share_of_its_oxygens_on_Si": 0.42, "share_of_its_oxygens_on_Hf": 0.77}}, "Si_O_Si_bridges": 43, "oxygens_on_one_Si": 10, "O_O_bonds": 0}, "structure_from_the_learned_potentials": {"cell_angstrom": [10.5, 10.5, 29.0], "elements": "O O Si O Si O O O O O Si Si O O O O O O O Si O O Si O O O O O Si O O O O Si O Si O Si O O Si O O O Si O O O Si O Si Si Si Si Si O O O O O O O O O Si Si Si Si O Si O Si O O O Hf O O O O O O O Hf Hf O O O O O Hf Hf O O O O O O Hf Hf O O Hf O Hf O O Hf Hf O Hf Hf O O Hf O Hf O O Hf O O O O O O Hf O Hf O O Hf O O O Hf O Hf Hf O O Hf Hf O O Ca Ca O Ca O O Ca Ca O O Ca O Ca O Ca", "tags": "1110110010000111110001001100101010111010100110110100000000110000011111112122121211122221112122111121111112211221122212222121222211221112112221121111111111111111", "positions_angstrom": [[0.006, 2.919, 12.437], [10.456, 3.999, 9.807], [1.915, 0.617, 9.658], [2.556, 7.418, 8.894], [2.331, 0.574, 15.985], [8.853, 2.129, 10.919], [2.048, 0.667, 8.067], [3.734, 3.728, 6.134], [1.597, 9.571, 10.054], [0.396, 8.59, 7.85], [4.088, 7.032, 8.544], [5.14, 9.681, 7.015], [4.251, 5.845, 7.457], [5.18, 0.048, 12.32], [2.251, 1.328, 12.991], [8.925, 6.076, 11.616], [0.221, 7.356, 10.149], [2.368, 3.518, 11.686], [7.866, 5.01, 7.745], [4.957, 4.532, 6.818], [5.914, 10.472, 8.217], [8.249, 0.007, 9.447], [1.022, 4.642, 8.708], [4.654, 8.32, 7.754], [6.441, 1.573, 10.649], [6.429, 9.0, 10.445], [7.579, 8.41, 8.045], [7.849, 2.363, 8.484], [10.362, 2.722, 10.844], [9.134, 9.117, 5.973], [2.029, 2.167, 15.983], [1.551, 3.405, 7.796], [7.258, 4.4, 10.098], [1.189, 8.236, 9.198], [4.616, 2.538, 12.307], [10.369, 6.89, 11.674], [7.039, 9.015, 13.126], [7.139, 3.821, 8.564], [4.716, 8.048, 12.105], [9.204, 5.132, 5.602], [2.325, 5.078, 11.287], [6.347, 9.361, 5.94], [3.873, 10.435, 6.342], [2.23, 5.125, 9.677], [5.932, 9.133, 11.998], [7.524, 7.031, 5.858], [6.345, 6.074, 11.942], [5.78, 6.928, 18.446], [2.306, 0.413, 6.484], [3.193, 1.238, 10.447], [7.704, 5.474, 6.196], [7.001, 9.549, 9.04], [0.225, 5.644, 5.989], [2.143, 3.384, 6.254], [7.676, 8.526, 6.42], [5.615, 3.677, 8.035], [6.231, 4.824, 5.79], [2.024, 1.841, 5.75], [4.952, 6.641, 9.822], [0.677, 1.481, 10.223], [0.423, 7.21, 5.533], [0.58, 5.734, 7.583], [1.295, 9.807, 5.818], [1.266, 4.502, 5.425], [0.193, 8.676, 6.258], [4.917, 6.61, 11.427], [7.6, 5.119, 11.506], [7.845, 1.505, 9.853], [10.228, 8.066, 12.74], [5.875, 1.513, 12.161], [7.645, 4.065, 12.702], [3.1, 2.043, 11.871], [9.154, 6.909, 21.741], [7.938, 3.139, 15.573], [7.404, 9.662, 23.514], [5.657, 8.373, 23.134], [2.275, 10.346, 17.501], [2.159, 4.39, 21.551], [3.839, 5.687, 19.924], [3.908, 1.979, 23.573], [6.701, 1.083, 16.881], [7.316, 0.604, 19.947], [9.5, 6.962, 15.965], [9.161, 3.131, 23.139], [0.406, 0.546, 22.04], [5.662, 4.381, 21.554], [0.41, 1.98, 23.568], [7.879, 8.565, 19.449], [9.111, 1.994, 18.468], [1.302, 10.136, 15.171], [9.155, 8.374, 23.133], [9.036, 10.284, 19.317], [3.902, 9.664, 23.508], [7.406, 7.222, 23.561], [3.921, 0.499, 19.954], [5.061, 4.573, 17.4], [3.573, 8.362, 19.263], [7.499, 5.512, 19.965], [7.406, 5.79, 22.034], [5.601, 1.302, 18.756], [9.269, 10.082, 17.337], [8.956, 4.751, 17.963], [5.891, 8.493, 19.626], [2.11, 4.943, 17.735], [2.184, 9.867, 19.485], [3.903, 7.224, 23.56], [3.906, 4.419, 23.506], [3.286, 3.643, 16.917], [8.584, 1.376, 16.605], [0.402, 9.665, 23.505], [3.905, 5.793, 22.034], [8.876, 2.799, 13.755], [7.087, 5.704, 15.125], [7.41, 1.977, 23.575], [3.907, 0.546, 22.046], [0.408, 4.42, 23.502], [8.794, 5.119, 16.003], [5.66, 9.632, 21.556], [2.157, 6.912, 21.736], [5.661, 3.128, 23.141], [2.159, 1.66, 21.752], [2.819, 7.433, 16.923], [5.656, 6.906, 21.744], [0.4, 0.335, 19.935], [2.154, 9.636, 21.55], [9.158, 4.385, 21.551], [2.159, 3.131, 23.137], [5.659, 1.656, 21.759], [4.025, 9.002, 17.033], [5.522, 9.794, 18.228], [9.157, 1.66, 21.755], [7.408, 0.543, 22.047], [10.047, 4.21, 14.687], [0.893, 8.276, 18.855], [4.1, 2.191, 17.963], [2.155, 8.376, 23.13], [5.352, 8.424, 15.742], [5.6, 5.057, 19.226], [0.405, 5.795, 22.029], [7.411, 4.418, 23.509], [9.15, 9.635, 21.554], [8.522, 3.645, 19.516], [2.202, 6.545, 18.932], [0.407, 7.224, 23.556], [9.341, 1.062, 14.634], [5.956, 10.359, 14.864], [4.979, 6.294, 16.004], [6.629, 3.14, 19.213], [1.659, 3.482, 14.101], [3.692, 5.679, 11.885], [0.549, 5.862, 19.922], [0.453, 10.383, 13.23], [9.279, 6.855, 19.083], [6.833, 1.738, 13.431], [3.873, 0.144, 15.672], [5.927, 3.789, 14.421], [3.755, 4.269, 15.051], [0.538, 8.552, 16.591], [1.075, 5.793, 12.031], [8.255, 7.439, 14.013]]}, "structure_after_r2SCAN": {"cell_angstrom": [10.5, 10.5, 29.0], "elements": "O O Si O Si O O O O O Si Si O O O O O O O Si O O Si O O O O O Si O O O O Si O Si O Si O O Si O O O Si O O O Si O Si Si Si Si Si O O O O O O O O O Si Si Si Si O Si O Si O O O Hf O O O O O O O Hf Hf O O O O O Hf Hf O O O O O O Hf Hf O O Hf O Hf O O Hf Hf O Hf Hf O O Hf O Hf O O Hf O O O O O O Hf O Hf O O Hf O O O Hf O Hf Hf O O Hf Hf O O Ca Ca O Ca O O Ca Ca O O Ca O Ca O Ca", "tags": "1110110010000111110001001100101010111010100110110100000000110000011111112122121211122221112122111121111112211221122212222121222211221112112221121111111111111111", "positions_angstrom": [[0.071, 2.906, 12.364], [10.429, 3.996, 9.759], [1.93, 0.612, 9.652], [2.556, 7.418, 8.894], [2.44, 0.289, 15.838], [8.875, 2.101, 10.9], [2.048, 0.667, 8.067], [3.734, 3.728, 6.134], [1.593, 9.572, 10.055], [0.396, 8.59, 7.85], [4.088, 7.032, 8.544], [5.14, 9.681, 7.015], [4.251, 5.845, 7.457], [5.209, -0.038, 12.278], [2.277, 1.229, 12.906], [8.925, 5.978, 11.522], [0.23, 7.355, 10.157], [2.432, 3.463, 11.653], [7.866, 5.01, 7.745], [4.957, 4.532, 6.818], [5.914, 10.472, 8.217], [8.262, -0.006, 9.428], [1.022, 4.642, 8.708], [4.654, 8.32, 7.754], [6.453, 1.519, 10.617], [6.435, 8.945, 10.408], [7.579, 8.41, 8.045], [7.849, 2.363, 8.484], [10.376, 2.715, 10.794], [9.134, 9.117, 5.973], [2.117, 1.875, 15.884], [1.551, 3.405, 7.796], [7.231, 4.352, 10.095], [1.189, 8.236, 9.198], [4.661, 2.451, 12.285], [10.344, 6.804, 11.657], [7.099, 8.912, 13.057], [7.139, 3.821, 8.564], [4.737, 7.989, 12.084], [9.204, 5.132, 5.602], [2.33, 5.024, 11.286], [6.347, 9.361, 5.94], [3.873, 10.435, 6.342], [2.237, 5.1, 9.67], [5.963, 9.052, 11.967], [7.524, 7.031, 5.858], [6.344, 5.992, 11.935], [5.945, 6.587, 18.27], [2.306, 0.413, 6.484], [3.234, 1.212, 10.392], [7.704, 5.474, 6.196], [7.001, 9.549, 9.04], [0.225, 5.644, 5.989], [2.143, 3.384, 6.254], [7.676, 8.526, 6.42], [5.615, 3.677, 8.035], [6.231, 4.824, 5.79], [2.024, 1.841, 5.75], [4.954, 6.61, 9.81], [0.69, 1.499, 10.135], [0.423, 7.21, 5.533], [0.58, 5.734, 7.583], [1.295, 9.807, 5.818], [1.266, 4.502, 5.425], [0.193, 8.676, 6.258], [4.928, 6.546, 11.419], [7.598, 5.036, 11.517], [7.859, 1.49, 9.839], [10.185, 7.93, 12.77], [5.905, 1.422, 12.133], [7.677, 3.956, 12.68], [3.149, 1.987, 11.835], [9.307, 6.575, 21.567], [8.077, 2.892, 15.501], [7.557, 9.328, 23.34], [5.81, 8.039, 22.96], [2.405, 10.042, 17.341], [2.311, 4.055, 21.377], [4.006, 5.357, 19.746], [4.061, 1.645, 23.399], [6.901, 0.769, 16.742], [7.482, 0.29, 19.778], [9.578, 6.726, 15.958], [9.313, 2.796, 22.965], [0.558, 0.211, 21.866], [5.815, 4.047, 21.38], [0.563, 1.645, 23.394], [8.028, 8.251, 19.257], [9.277, 1.665, 18.326], [1.406, 9.864, 15.026], [9.308, 8.04, 22.959], [9.188, 9.966, 19.144], [4.054, 9.329, 23.335], [7.558, 6.887, 23.387], [4.062, 0.19, 19.771], [5.224, 4.228, 17.216], [3.733, 8.048, 19.078], [7.654, 5.176, 19.791], [7.559, 5.456, 21.86], [5.745, 0.969, 18.644], [9.442, 9.786, 17.152], [9.154, 4.418, 17.854], [6.046, 8.149, 19.46], [2.247, 4.651, 17.588], [2.321, 9.539, 19.328], [4.056, 6.889, 23.386], [4.059, 4.084, 23.332], [3.414, 3.328, 16.795], [8.771, 1.089, 16.464], [0.554, 9.33, 23.331], [4.057, 5.458, 21.86], [8.94, 2.632, 13.649], [7.188, 5.471, 15.094], [7.563, 1.643, 23.401], [4.059, 0.211, 21.872], [0.56, 4.086, 23.328], [8.911, 4.872, 15.937], [5.813, 9.298, 21.382], [2.31, 6.577, 21.562], [5.813, 2.793, 22.967], [2.312, 1.325, 21.578], [3.008, 7.146, 16.739], [5.808, 6.571, 21.57], [0.553, 0.001, 19.762], [2.306, 9.301, 21.377], [9.311, 4.05, 21.377], [2.312, 2.797, 22.963], [5.812, 1.322, 21.585], [4.168, 8.739, 16.877], [5.683, 9.473, 18.078], [9.31, 1.326, 21.581], [7.56, 0.208, 21.874], [10.135, 4.024, 14.602], [1.047, 7.95, 18.684], [4.314, 1.822, 17.697], [2.308, 8.041, 22.956], [5.538, 8.173, 15.611], [5.765, 4.716, 19.054], [0.558, 5.46, 21.855], [7.563, 4.084, 23.335], [9.303, 9.3, 21.38], [8.682, 3.306, 19.384], [2.352, 6.224, 18.803], [0.559, 6.89, 23.382], [9.478, 0.874, 14.443], [6.078, 10.183, 14.808], [5.075, 6.049, 15.944], [6.782, 2.813, 19.038], [1.708, 3.288, 14.076], [3.68, 5.657, 11.871], [0.707, 5.54, 19.759], [0.532, 10.158, 13.12], [9.43, 6.534, 18.941], [6.903, 1.6, 13.373], [3.972, -0.142, 15.482], [6.033, 3.526, 14.552], [3.813, 3.974, 14.946], [0.7, 8.248, 16.44], [1.057, 5.72, 11.992], [8.206, 7.349, 14.174]]}, "run_times": ["melt and quench of 2 cells with the learned potential PET-MAD, 64 runs (160 atoms): 2,224 to 5,007 s each on 4 vCPUs (AMD EPYC, Intel Xeon).", "r²SCAN relaxation, 128 runs (160 atoms): 94 to 841 s each on 16 vCPUs (AMD EPYC, Intel Xeon).", "HSE06 single point, 4 runs (160 atoms): 440 to 697 s each on 16 vCPUs (AMD EPYC, Intel Xeon)."]}